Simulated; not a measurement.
{"formula": "Ga2GeO5", "space_group": "Cmcm", "property": "phonon spectrum", "method": {"name": "harmonic phonons by finite displacements in r²SCAN", "program": "The DFT code for the forces and phonopy 4.13 for the interpolation, with our own scripts for the force constants and sums", "known_error": "In our tests of r²SCAN on insulators without moments, the highest optical frequency at Γ, without any longitudinal shift, was typically 1.3% from the measured one (91 crystals) and the entropy at 298 K 1.2% (62), with nine in ten within about 6 and 4%, but one soft polar mode was 30% too low."}, "notes": ["The force constants are from frozen waves at 6 distinct wavevectors, on a superlattice that is at least 7 Å across.", "The LO–TO splitting is from Born charges and ε∞ found by perturbation theory with r²SCAN.", "On a superlattice under 10 Å across the displacements may be off by 5% or more, since it has few of the long waves on which they rest.", "The sums over the modes are given whether or not the crystal survives to each temperature, and leave out anharmonicity and thermal expansion.", "An instability between the calculated wavevectors could be missed, as could a weak one to a uniform strain.", "The Debye temperature is that of a Debye spectrum with the same mean frequency, and can lie far from the usual one, which rests on the sound waves.", "The dispersion's lines are in the reciprocal axes of the conventional cell, and run from Γ up to the wave that doubles the primitive cell. A point with * is interpolated, which is least sure for the lowest branches, and can make a real mode imaginary. At ζ = 0 the longitudinal modes have their shift for that direction. On a superlattice under 10 Å across, a low mode with * can be off by half or more, as one was in our test of HfVGe.", "Wavevectors q are in the reciprocal axes of the conventional cell. After ≡ comes the shortest equivalent one.", "The remaining notes are on the crystal's structure and ground state.", "The gap in r²SCAN is typically 20 to 30% too narrow, by our tests."], "values": {"has_imaginary_modes": false, "highest_frequency_cm-1": 881, "optical_frequencies_at_gamma_cm-1": [89, 99, 116, 128, 150, 152, 179, 195, 204, 211, 211, 211, 223, 246, 251, 264, 275, 278, 299, 316, 319, 346, 365, 369, 428, 430, 471, 498, 506, 515, 532, 538, 542, 558, 592, 628, 653, 660, 699, 725, 762, 781, 788, 852, 861], "frequencies_at_zone_boundary_cm-1": {"q = (0, 0, 1/2)": [59, 59, 77, 77, 119, 119, 132, 132, 179, 179, 195, 195, 217, 217, 230, 230, 244, 244, 268, 268, 287, 287, 326, 326, 356, 356, 428, 428, 457, 457, 504, 504, 533, 533, 543, 543, 604, 604, 653, 653, 676, 676, 773, 773, 786, 786, 857, 857], "q = (1/2, 1/2, 1/2)": [66, 66, 116, 116, 137, 137, 169, 169, 193, 193, 215, 215, 230, 230, 268, 268, 276, 276, 303, 303, 322, 322, 333, 333, 343, 343, 387, 387, 406, 406, 458, 458, 484, 484, 542, 542, 612, 612, 688, 688, 710, 710, 730, 730, 774, 774, 850, 850], "q = (1/2, 1/2, 0)": [71, 80, 88, 106, 122, 145, 169, 184, 190, 207, 208, 216, 231, 236, 261, 267, 270, 284, 291, 303, 322, 326, 327, 335, 350, 361, 366, 388, 404, 412, 459, 460, 481, 485, 516, 567, 608, 613, 687, 688, 708, 715, 724, 736, 754, 800, 832, 861], "q = (1, 0, 0) ≡ (0, 1, 0)": [80, 95, 108, 123, 145, 149, 153, 154, 170, 173, 191, 198, 200, 226, 230, 232, 243, 245, 247, 251, 258, 276, 309, 333, 343, 388, 406, 415, 482, 483, 488, 512, 517, 529, 553, 558, 610, 619, 642, 652, 658, 699, 727, 762, 780, 829, 836, 881], "q = (1, 0, 1/2) ≡ (0, 1, 1/2)": [106, 106, 115, 115, 156, 156, 164, 164, 167, 167, 186, 186, 196, 196, 219, 219, 247, 247, 269, 269, 280, 280, 297, 297, 380, 380, 410, 410, 486, 486, 505, 505, 519, 519, 541, 541, 624, 624, 644, 644, 676, 676, 766, 766, 773, 773, 871, 871]}, "dispersion_cm-1": {"(ζ, 0, 0)": {"ζ = 0": [0, 0, 0, 89, 99, 116, 128, 150, 152, 179, 195, 204, 211, 211, 211, 223, 246, 251, 264, 278, 299, 316, 319, 320, 346, 365, 369, 428, 430, 471, 498, 506, 515, 538, 542, 558, 592, 628, 653, 660, 699, 725, 746, 774, 781, 788, 852, 861], "ζ = 1/2*": [73, 91, 94, 100, 136, 156, 163, 170, 178, 186, 200, 215, 232, 252, 255, 279, 285, 291, 297, 301, 301, 322, 337, 340, 348, 366, 374, 379, 390, 416, 452, 470, 471, 494, 514, 569, 607, 613, 685, 688, 710, 715, 722, 736, 753, 800, 832, 861], "ζ = 1": [80, 95, 108, 123, 145, 149, 153, 154, 170, 173, 191, 198, 200, 226, 230, 232, 243, 245, 247, 251, 258, 276, 309, 333, 343, 388, 406, 415, 482, 483, 488, 512, 517, 529, 553, 558, 610, 619, 642, 652, 658, 699, 727, 762, 780, 829, 836, 881]}, "(0, ζ, 0)": {"ζ = 0": [0, 0, 0, 89, 99, 116, 128, 150, 152, 179, 195, 204, 211, 211, 212, 223, 246, 251, 275, 275, 297, 299, 316, 319, 346, 365, 369, 428, 471, 498, 500, 506, 515, 532, 542, 558, 592, 618, 628, 653, 682, 699, 725, 762, 781, 848, 852, 861], "ζ = 1/2*": [53, 54, 112, 127, 129, 137, 147, 149, 150, 173, 176, 198, 203, 206, 223, 228, 249, 249, 266, 272, 275, 278, 312, 333, 350, 367, 377, 449, 449, 490, 501, 513, 517, 530, 544, 558, 608, 613, 636, 652, 670, 699, 726, 762, 781, 835, 844, 874], "ζ = 1": [80, 95, 108, 123, 145, 149, 153, 154, 170, 173, 191, 198, 200, 226, 230, 232, 243, 245, 247, 251, 258, 276, 309, 333, 343, 388, 406, 415, 482, 483, 488, 512, 517, 529, 553, 558, 610, 619, 642, 652, 658, 699, 727, 762, 780, 829, 836, 881]}, "(0, 0, ζ)": {"ζ = 0": [0, 0, 0, 99, 116, 116, 128, 150, 179, 195, 204, 211, 211, 211, 223, 228, 246, 251, 264, 275, 278, 299, 319, 321, 346, 365, 428, 430, 440, 471, 498, 515, 524, 532, 538, 558, 592, 628, 635, 653, 660, 699, 762, 781, 784, 788, 852, 861], "ζ = 1/4*": [29, 40, 66, 92, 106, 109, 128, 164, 180, 181, 200, 200, 201, 221, 233, 233, 239, 256, 259, 273, 274, 304, 312, 329, 349, 362, 427, 429, 446, 467, 500, 511, 528, 535, 537, 553, 595, 617, 644, 658, 660, 692, 766, 779, 784, 787, 854, 860], "ζ = 1/2": [59, 59, 77, 77, 119, 119, 132, 132, 179, 179, 195, 195, 217, 217, 230, 230, 244, 244, 268, 268, 287, 287, 326, 326, 356, 356, 428, 428, 457, 457, 504, 504, 533, 533, 543, 543, 604, 604, 653, 653, 676, 676, 773, 773, 786, 786, 857, 857]}}, "density_of_states": {"bin_width_cm-1": 50, "percent_of_modes": [0, 5, 8, 10, 10, 9, 10, 7, 4, 7, 4, 3, 5, 5, 5, 5, 2, 3]}, "mean_frequency_cm-1": 399, "mean_frequency_by_element_cm-1": {"Ga": 235, "Ge": 285, "O": 488}, "debye_temperature_of_the_mean_frequency_K": 766, "widest_gap_cm-1": 0, "zero_point_energy_meV_per_atom": 74.3, "vibrational_free_energy_meV_per_atom": {"50 K": 74, "100 K": 73, "200 K": 65, "298 K": 51, "600 K": -29, "1000 K": -188}, "vibrational_entropy_J_per_K_mol_atoms": {"50 K": 0.9, "100 K": 3.9, "200 K": 11.1, "298 K": 17.5, "600 K": 32.0, "1000 K": 44.0}, "isochoric_heat_capacity_J_per_K_mol_atoms": {"50 K": 2.2, "100 K": 6.9, "200 K": 14.0, "298 K": 18.1, "600 K": 22.7, "1000 K": 24.1}, "isochoric_specific_heat_at_298_K_J_per_g_K": 0.495, "mean_on_site_force_constant_N_per_m": {"Ga": 297, "Ge": 439, "O": 271}, "rms_displacement_along_one_axis_at_298_K_Å": {"Ga": 0.07, "Ge": 0.06, "O": 0.085}, "rms_displacement_along_one_axis_at_0_K_Å": {"Ga": 0.037, "Ge": 0.033, "O": 0.055}, "rms_displacement_by_axis_at_298_K_Å": {"Ga": {"a": 0.062, "b": 0.072, "c": 0.076}, "Ge": {"a": 0.059, "b": 0.065, "c": 0.057}, "O": {"a": 0.088, "b": 0.079, "c": 0.087}}}, "structure": {"cell": {"a": 3.65, "b": 9.767, "c": 9.594}, "sites": [["Ga", "8f", 0, 0.133, 0.0678], ["Ge", "4c", 0, 0.8149, 0.25], ["O", "4c", 0, 0.2566, 0.25], ["O", "8f", 0, 0.0549, 0.6157], ["O", "8f", 0, 0.3112, 0.589]], "relaxed_in": "r²SCAN", "starting_structure": "a calculated one from the Alexandria database"}, "ground_state": {"method": "r²SCAN", "program": "dft", "energy_above_hull_meV_per_atom": 56, "magnetic_order": "none"}, "notes_on_the_results": {"notes": ["The optical frequencies at Γ are without the shift of the longitudinal modes, which takes none above the highest.", "The zone's boundary is listed only where a wave doubles the cell. The softest mode there has 49% of its kinetic energy on Ga, 26% on O and 25% on Ge, and moves the atoms mostly along b.", "The spectrum has no gap wider than 6 cm⁻¹."]}, "run_times": {"this_property": ["r²SCAN single point, 17 runs (16 atoms, 96 k-points): 22 to 36 s each on 4 vCPUs, summing to 9.0 min.", "r²SCAN single point, 49 runs (32 atoms, 48 k-points): 13 to 20 s each on 16 vCPUs (AMD EPYC), summing to 13 min.", "r²SCAN DFPT permittivity and Born charges with their ground state (16 atoms, 81 k-points, further k-points of its own for the field's response): 11 s on 16 vCPUs (AMD EPYC).", "phonopy, phonon spectrum and thermal properties from given force constants (16 atoms): 5 s on 4 vCPUs (AMD EPYC).", "phonopy, phonon density of states from given force constants (16 atoms): 3 s on 4 vCPUs (AMD EPYC).", "phonopy, phonon dispersion from given force constants (16 atoms): 2 s on 4 vCPUs (AMD EPYC).", "Together these used 4.2 vCPU-hours."]}}